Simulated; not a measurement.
{"formula": "NaErO2", "space_group": "R-3m", "property": "refractive index and optical absorption", "method": {"name": "r²SCAN by independent particles, moved to HSE06's gap, without excitons, local fields, phonons or spin–orbit coupling", "program": "our DFT code"}, "notes": ["The 4f electrons of Er are held in the core, so every transition from or to them is missing, and the real crystal can absorb light below these onsets.", "The remaining notes are on the crystal's structure and ground state.", "A real form can lie above another if it is made at high pressure or temperature. DFT can also misrank two forms, as r²SCAN puts rutile above anatase, and hcp Co above bcc.", "Er is calculated as trivalent, with its 4f electrons held in the core, so their moment and levels are left out. Its PAW file is pslibrary's, regenerated with an added f projector that was set by agreement with VASP.", "The gap in r²SCAN is usually too narrow, but the 4f levels that are left out, above all Pr's and Tb's, can really lie inside a wide gap, and make the real one narrower still."], "caution": "The crystal's structure or ground state is in some doubt; see the notes after the results.", "structure": {"cell": {"a": 3.356, "c": 16.444}, "sites": [["Na", "3a", 0, 0, 0], ["Er", "3b", 0, 0, 0.5], ["O", "6c", 0, 0, 0.2371]], "relaxed_in": "r²SCAN", "starting_structure": "a measured one from the Crystallography Open Database"}, "values": {"refractive_index_at_long_wavelengths": 1.8, "electronic_permittivity": 3.24, "refractive_index_at_589_nm": 1.83, "refractive_index_at_589_nm_by_polarisation": {"across c": 1.86, "along c": 1.77}, "birefringence_at_long_wavelengths": 0.088, "birefringence_at_589_nm": 0.093, "abbe_number": 43, "onset_of_direct_absorption_at_1_per_μm_eV": 5.9, "onset_above_band_gap_eV": 0.02, "onset_of_direct_absorption_at_10_per_μm_eV": 6.53, "direct_absorption_at_589_nm_per_μm": 0, "efficiency_of_an_ideal_solar_cell_0.5_μm_thick_by_direct_absorption_percent": 0.0}, "ground_state": {"method": "r²SCAN", "program": "our DFT code", "energy_above_hull_meV_per_atom": 6, "magnetic_order_without_4f_moments": "none"}, "notes_on_the_results": {"notes": ["Every transition is moved up by 0.88 eV, which makes the least direct gap 5.88 eV, as in HSE06. That is also its band gap.", "The transition across r²SCAN's least direct gap, at Γ, is allowed: its Kane energy 2|p|²/m is 5.86 eV, as a mean over polarisations (8.8 across c and 0.00 along c). That is summed over the 2 transitions within about 0.03 eV of the lowest.", "Some polarisation reaches 1 per μm at 5.89 eV, and at 6.08 eV all of them do, a spread of 0.19 eV. By axis, it is first reached at 5.89 eV across c and 6.08 eV along c.", "Up to 13 eV, the mean ε₂, smoothed, has peaks of 4.1 at 7.3 eV, 3.8 at 8.7 eV, 4.2 at 9.4 eV and 3.8 at 10.5 eV.", "The onsets share the error of HSE06's gap. In our tests on crystals other than halides to which it gave 4 to 6 eV, HSE06 missed 14 measured band gaps by 0.4 eV on average, nearly always too narrow, and 28 edges of absorption by as much, either way.", "The remaining notes are on the crystal's structure and ground state.", "The crystal lies 6 meV per atom above another structure of this formula, a measured one (COD 1533712) in space group C2/c."], "on_the_method": {"known_error": "We have no test with 4f electrons held in the core, and in our tests on 54 other crystals with direct gaps over 1.2 eV, it missed the refractive index measured below the gap by 3% on average."}}, "run_times": {"this_property": ["Our DFT code, HSE06 single point with band energies (4 atoms, 108 k-points, bands at 3 k-points): 16 s on 16 vCPUs (AMD EPYC).", "Our DFT code, r²SCAN single point with independent-particle optics, 2 runs (4 atoms, 338 k-points): 5 s (1 k-point for the optics, 14 empty bands) and 52 s (18 empty bands) on 4 vCPUs (AMD EPYC).", "Together these used 8.1 vCPU-minutes."]}}